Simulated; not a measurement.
{"formula": "CdCl2·H2O", "space_group": "Cmcm", "property": "orbital make-up of the electronic states", "method": {"name": "r²SCAN+rVV10, with Löwdin's projections of the states", "program": "our DFT code", "known_error": "In our tests on 61 crystals, our DFT code and VASP agreed within 0.05 eV on a centre and 1 point on a share nine times in ten, but another choice of orbitals often changes a share by 10 to 60% of itself, and typically moves a centre by 0.1 eV, or by 0.3 for an early metal's d and 0.7 for a metal's p."}, "notes": ["Our DFT code projects the states on free atoms' orbitals, made orthogonal by Löwdin's method, and our own script averages over energy, so counts and shares are approximate.", "A shell's centre is the mean energy of the middle 80% of its filled states, over all its element's atoms, and its marks are the means around their 10% and 90% points. Its count includes its share of the bonds, so a formally empty shell has one too.", "What a shell has below the lowest energy that is counted, as in the 2s bands of N, O and F, is left out, so its count can be short.", "In our tests against measurement (in arXiv:1505.05245 and arXiv:2007.11150), r²SCAN put the d states of Zn and Cd 1.6 to 3.2 eV too high.", "Energies are from the valence-band top, and states are counted down to −12 eV, or −17 for Cd 4d. A shell may have gaps between its marks, so its centre is a mean and needn't be a level. Weight in a distant band can pull a mark far out, and the centre too.", "The shares of the highest filled and the lowest empty state are means over any states that are degenerate with them. Those within 0.3 eV can differ, since a flatter band nearby can outweigh that state.", "The remaining notes are on the crystal's structure and ground state.", "The gap in r²SCAN+rVV10 is typically 20 to 30% too narrow, by our tests."], "caution": "Some of these results are doubtful; see the notes after them.", "structure": {"cell": {"a": 10.335, "b": 5.696, "c": 6.558}, "sites": [["Cd", "4a", 0, 0, 0], ["O", "4c", 0, 0.3226, 0.25], ["H", "8g", 0.075, 0.4275, 0.25], ["Cl", "8g", 0.1628, 0.8113, 0.25]], "relaxed_in": "r²SCAN+rVV10", "starting_structure": "a calculated one from the Alexandria database"}, "values": {"filled_shells": {"Cd 4d": {"electrons_per_atom": 10.0, "centre_eV": -6.77, "lower_mark_eV": -7.2, "upper_mark_eV": -5.9}, "O 2p": {"electrons_per_atom": 5.1, "centre_eV": -5.09, "lower_mark_eV": -8.1, "upper_mark_eV": -1.9}, "H 1s": {"electrons_per_atom": 0.3, "centre_eV": -7.54, "lower_mark_eV": -8.1, "upper_mark_eV": -3.6}, "Cl 3p": {"electrons_per_atom": 5.6, "centre_eV": -1.48, "lower_mark_eV": -3.2, "upper_mark_eV": -0.4}}, "shares_within_0.3_eV_of_the_valence_band_top_percent": {"Cl 3p": 93, "Cd 4d": 5, "O 2p": 1, "the rest": 1}, "shares_within_0.3_eV_of_the_conduction_band_bottom_percent": {"Cl 3p": 15, "H 1s": 13, "the rest": 71}, "shares_of_the_highest_filled_state_percent": {"Cl 3p": 94, "Cd 4d": 5}, "shares_of_the_lowest_empty_state_percent": {"H 1s": 14, "Cl 3p": 12, "the rest": 73}}, "ground_state": {"method": "r²SCAN+rVV10", "program": "our DFT code", "energy_above_hull_meV_per_atom": 43, "magnetic_order": "none"}, "notes_on_the_results": {"notes": ["The rest of the states lies in shells that aren't named, such as most elements' outer s, or in no orbital, as between the atoms. At the conduction-band bottom it is so large that the named shells are a poor description. Most metals' empty p shells aren't projected on, so their neighbours' counts and shares take in part of that weight.", "The remaining notes are on the crystal's structure and ground state.", "The crystal's relaxation moved far from the starting structure."]}, "run_times": {"this_property": ["Our DFT code, r²SCAN+rVV10 single point with density of states (12 atoms, 100 k-points, 1,089-point k-mesh for the density of states): 15 s on 16 vCPUs (Intel Xeon)."]}}